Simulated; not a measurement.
{"formula": "Sn(SeO3)2", "space_group": "P2_1/c", "property": "shifts of the vibrations at Γ with pressure", "method": {"name": "harmonic modes at Γ, from force constants by perturbation theory in r²SCAN, in cells with 2% less and more volume, with the shape and atoms relaxed", "program": "The DFT code, with our own scripts for the modes and their slopes", "known_error": "In our tests on 14 insulators without moments, half of 62 measured slopes, all under 10 cm⁻¹ per GPa, were met within 0.4, and nine in ten within 1.1."}, "notes": ["A Grüneisen parameter is −d ln ν/d ln V, and a slope is that times the frequency over the bulk modulus, both at zero pressure and 0 K.", "Under 50 cm⁻¹ neither a Grüneisen parameter nor a slope counts as a value, since a small error in the forces can change them much.", "In our tests, two codes' Grüneisen parameters differed by up to 0.15 for lines above 170 cm⁻¹, and mostly by up to 0.4 for those from 90 to 150, and none under 90 was compared. For a line near 90 cm⁻¹ that pressure softens fast, they were −5.9 and −4.4.", "Polar modes are taken at their transverse frequencies.", "The cell's angles change too, so the axes' changes needn't add up to the volume's.", "The values leave out spin–orbit coupling.", "The remaining notes are on the crystal's structure and ground state.", "The gap in r²SCAN is typically 20 to 30% too narrow, by our tests."], "caution": "Some of these results are doubtful; see the notes after them.", "structure": {"cell": {"a": 4.811, "b": 8.594, "c": 7.036, "beta": 111.43}, "sites": [["Sn", "2a", 0, 0, 0], ["Se", "4e", 0.3616, 0.1509, 0.6883], ["O", "4e", 0.0827, 0.0646, 0.7433], ["O", "4e", 0.2782, 0.1567, 0.1984], ["O", "4e", 0.3493, 0.6538, 0.5794]], "relaxed_in": "r²SCAN", "starting_structure": "a calculated one from the Materials Project"}, "values": {"highest_mode_slope_cm-1_per_GPa": 6.2, "highest_mode_gruneisen_parameter": 0.25, "least_gruneisen_parameter_of_modes_from_50_cm-1": -0.3, "modes": [{"frequency_cm-1": 29, "symmetry": "Au", "allowed_in": "infrared", "gruneisen_parameter": null, "slope_cm-1_per_GPa": null, "kinetic_energy_and_motion": "O 43%, Sn 35%, Se 22%"}, {"frequency_cm-1": 34, "symmetry": "Bg", "allowed_in": "Raman", "gruneisen_parameter": null, "slope_cm-1_per_GPa": null, "kinetic_energy_and_motion": "O 95%; turns SeO₃ groups"}, {"frequency_cm-1": 50, "symmetry": "Ag", "allowed_in": "Raman", "gruneisen_parameter": null, "slope_cm-1_per_GPa": null, "kinetic_energy_and_motion": "Se 63%, O 37%; shifts SeO₃ groups"}, {"frequency_cm-1": 96, "symmetry": "Ag", "allowed_in": "Raman", "gruneisen_parameter": 1.2, "slope_cm-1_per_GPa": 3.2, "kinetic_energy_and_motion": "O 67%, Se 33%; shifts SeO₃ groups"}, {"frequency_cm-1": 106, "symmetry": "Au", "allowed_in": "infrared", "gruneisen_parameter": 0.4, "slope_cm-1_per_GPa": 1.1, "kinetic_energy_and_motion": "Se 50%, O 28%, Sn 22%; shifts SeO₃ groups"}, {"frequency_cm-1": 115, "symmetry": "Bu", "allowed_in": "infrared", "gruneisen_parameter": 0.2, "slope_cm-1_per_GPa": 0.6, "kinetic_energy_and_motion": "O 50%, Se 44%; shifts SeO₃ groups"}, {"frequency_cm-1": 124, "symmetry": "Bg", "allowed_in": "Raman", "gruneisen_parameter": 0.7, "slope_cm-1_per_GPa": 2.5, "kinetic_energy_and_motion": "Se 52%, O 48%; shifts SeO₃ groups"}, {"frequency_cm-1": 141, "symmetry": "Au", "allowed_in": "infrared", "gruneisen_parameter": 1.0, "slope_cm-1_per_GPa": 4.0, "kinetic_energy_and_motion": "O 45%, Se 40%; shifts SeO₃ groups"}, {"frequency_cm-1": 142, "symmetry": "Bu", "allowed_in": "infrared", "gruneisen_parameter": 1.2, "slope_cm-1_per_GPa": 4.7, "kinetic_energy_and_motion": "O 65%, Se 22%; turns SeO₃ groups"}, {"frequency_cm-1": 144, "symmetry": "Bg", "allowed_in": "Raman", "gruneisen_parameter": 0.7, "slope_cm-1_per_GPa": 2.8, "kinetic_energy_and_motion": "Se 73%, O 27%; shifts SeO₃ groups"}, {"frequency_cm-1": 157, "symmetry": "Au", "allowed_in": "infrared", "gruneisen_parameter": -0.3, "slope_cm-1_per_GPa": -1.4, "kinetic_energy_and_motion": "O 66%, Sn 27%; turns SeO₃ groups"}, {"frequency_cm-1": 161, "symmetry": "Ag", "allowed_in": "Raman", "gruneisen_parameter": 0.7, "slope_cm-1_per_GPa": 3.1, "kinetic_energy_and_motion": "Se 61%, O 39%; shifts SeO₃ groups"}, {"frequency_cm-1": 169, "symmetry": "Bg", "allowed_in": "Raman", "gruneisen_parameter": 0.4, "slope_cm-1_per_GPa": 1.7, "kinetic_energy_and_motion": "Se 66%, O 34%; shifts SeO₃ groups"}, {"frequency_cm-1": 177, "symmetry": "Bu", "allowed_in": "infrared", "gruneisen_parameter": -0.15, "slope_cm-1_per_GPa": -0.7, "kinetic_energy_and_motion": "Sn 50%, O 45%"}, {"frequency_cm-1": 179, "symmetry": "Ag", "allowed_in": "Raman", "gruneisen_parameter": -0.07, "slope_cm-1_per_GPa": -0.3, "kinetic_energy_and_motion": "O 74%, Se 26%"}, {"frequency_cm-1": 186, "symmetry": "Bu", "allowed_in": "infrared", "gruneisen_parameter": 0.42, "slope_cm-1_per_GPa": 2.2, "kinetic_energy_and_motion": "Sn 46%, O 32%, Se 21%"}, {"frequency_cm-1": 198, "symmetry": "Au", "allowed_in": "infrared", "gruneisen_parameter": 0.26, "slope_cm-1_per_GPa": 1.4, "kinetic_energy_and_motion": "Sn 56%, O 38%"}, {"frequency_cm-1": 212, "symmetry": "Bu", "allowed_in": "infrared", "gruneisen_parameter": 0.18, "slope_cm-1_per_GPa": 1.1, "kinetic_energy_and_motion": "Sn 55%, O 32%"}, {"frequency_cm-1": 218, "symmetry": "Au", "allowed_in": "infrared", "gruneisen_parameter": 0.6, "slope_cm-1_per_GPa": 3.6, "kinetic_energy_and_motion": "Sn 44%, O 34%, Se 22%"}, {"frequency_cm-1": 262, "symmetry": "Bg", "allowed_in": "Raman", "gruneisen_parameter": 1.39, "slope_cm-1_per_GPa": 10.1, "kinetic_energy_and_motion": "O 84%, Se 16%; turns SeO₃ groups"}, {"frequency_cm-1": 270, "symmetry": "Ag", "allowed_in": "Raman", "gruneisen_parameter": 0.68, "slope_cm-1_per_GPa": 5.1, "kinetic_energy_and_motion": "O 64%, Se 36%; turns SeO₃ groups"}, {"frequency_cm-1": 284, "symmetry": "Au", "allowed_in": "infrared", "gruneisen_parameter": 0.56, "slope_cm-1_per_GPa": 4.5, "kinetic_energy_and_motion": "O 57%, Se 23%, Sn 20%"}, {"frequency_cm-1": 290, "symmetry": "Bu", "allowed_in": "infrared", "gruneisen_parameter": 0.7, "slope_cm-1_per_GPa": 5.6, "kinetic_energy_and_motion": "O 61%, Se 23%, Sn 16%"}, {"frequency_cm-1": 331, "symmetry": "Ag", "allowed_in": "Raman", "gruneisen_parameter": 0.7, "slope_cm-1_per_GPa": 6.5, "kinetic_energy_and_motion": "O 84%, Se 16%; bends SeO₃ groups"}, {"frequency_cm-1": 336, "symmetry": "Bg", "allowed_in": "Raman", "gruneisen_parameter": -0.03, "slope_cm-1_per_GPa": -0.3, "kinetic_energy_and_motion": "O 79%, Se 21%; bends SeO₃ groups"}, {"frequency_cm-1": 340, "symmetry": "Bu", "allowed_in": "infrared", "gruneisen_parameter": 0.36, "slope_cm-1_per_GPa": 3.5, "kinetic_energy_and_motion": "O 76%, Se 21%; bends SeO₃ groups"}, {"frequency_cm-1": 342, "symmetry": "Au", "allowed_in": "infrared", "gruneisen_parameter": 0.14, "slope_cm-1_per_GPa": 1.4, "kinetic_energy_and_motion": "O 73%, Se 22%; bends SeO₃ groups"}, {"frequency_cm-1": 358, "symmetry": "Ag", "allowed_in": "Raman", "gruneisen_parameter": 0.58, "slope_cm-1_per_GPa": 5.8, "kinetic_energy_and_motion": "O 94%; turns SeO₃ groups"}, {"frequency_cm-1": 379, "symmetry": "Bg", "allowed_in": "Raman", "gruneisen_parameter": 0.43, "slope_cm-1_per_GPa": 4.5, "kinetic_energy_and_motion": "O 85%; turns SeO₃ groups"}, {"frequency_cm-1": 388, "symmetry": "Au", "allowed_in": "infrared", "gruneisen_parameter": 0.71, "slope_cm-1_per_GPa": 7.7, "kinetic_energy_and_motion": "O 80%, Sn 16%"}, {"frequency_cm-1": 395, "symmetry": "Bu", "allowed_in": "infrared", "gruneisen_parameter": 0.55, "slope_cm-1_per_GPa": 6.1, "kinetic_energy_and_motion": "O 77%, Sn 19%"}, {"frequency_cm-1": 401, "symmetry": "Bg", "allowed_in": "Raman", "gruneisen_parameter": 0.46, "slope_cm-1_per_GPa": 5.2, "kinetic_energy_and_motion": "O 96%; bends SeO₃ groups"}, {"frequency_cm-1": 409, "symmetry": "Ag", "allowed_in": "Raman", "gruneisen_parameter": 0.31, "slope_cm-1_per_GPa": 3.6, "kinetic_energy_and_motion": "O 96%; bends SeO₃ groups"}, {"frequency_cm-1": 419, "symmetry": "Au", "allowed_in": "infrared", "gruneisen_parameter": 0.02, "slope_cm-1_per_GPa": 0.2, "kinetic_energy_and_motion": "O 67%, Sn 22%"}, {"frequency_cm-1": 419, "symmetry": "Bu", "allowed_in": "infrared", "gruneisen_parameter": 0.1, "slope_cm-1_per_GPa": 1.2, "kinetic_energy_and_motion": "O 68%, Sn 17%, Se 15%"}, {"frequency_cm-1": 509, "symmetry": "Ag", "allowed_in": "Raman", "gruneisen_parameter": 0.33, "slope_cm-1_per_GPa": 4.6, "kinetic_energy_and_motion": "O 82%, Se 18%; bends SeO₃ groups"}, {"frequency_cm-1": 537, "symmetry": "Bu", "allowed_in": "infrared", "gruneisen_parameter": 0.36, "slope_cm-1_per_GPa": 5.3, "kinetic_energy_and_motion": "O 76%, Se 16%; bends SeO₃ groups"}, {"frequency_cm-1": 539, "symmetry": "Au", "allowed_in": "infrared", "gruneisen_parameter": 0.39, "slope_cm-1_per_GPa": 5.8, "kinetic_energy_and_motion": "O 77%, Se 17%; bends SeO₃ groups"}, {"frequency_cm-1": 548, "symmetry": "Bg", "allowed_in": "Raman", "gruneisen_parameter": 0.47, "slope_cm-1_per_GPa": 7.1, "kinetic_energy_and_motion": "O 85%; bends SeO₃ groups"}, {"frequency_cm-1": 665, "symmetry": "Ag", "allowed_in": "Raman", "gruneisen_parameter": 0.34, "slope_cm-1_per_GPa": 6.3, "kinetic_energy_and_motion": "O 86%; stretches Se–O antisymmetrically"}, {"frequency_cm-1": 681, "symmetry": "Bg", "allowed_in": "Raman", "gruneisen_parameter": 0.24, "slope_cm-1_per_GPa": 4.5, "kinetic_energy_and_motion": "O 84%, Se 16%; stretches Se–O antisymmetrically"}, {"frequency_cm-1": 690, "symmetry": "Ag", "allowed_in": "Raman", "gruneisen_parameter": 0.39, "slope_cm-1_per_GPa": 7.6, "kinetic_energy_and_motion": "O 86%; stretches Se–O antisymmetrically"}, {"frequency_cm-1": 712, "symmetry": "Bu", "allowed_in": "infrared", "gruneisen_parameter": 0.25, "slope_cm-1_per_GPa": 5.0, "kinetic_energy_and_motion": "O 87%; stretches Se–O antisymmetrically"}, {"frequency_cm-1": 717, "symmetry": "Au", "allowed_in": "infrared", "gruneisen_parameter": 0.37, "slope_cm-1_per_GPa": 7.4, "kinetic_energy_and_motion": "O 87%; stretches Se–O antisymmetrically"}, {"frequency_cm-1": 736, "symmetry": "Au", "allowed_in": "infrared", "gruneisen_parameter": 0.22, "slope_cm-1_per_GPa": 4.6, "kinetic_energy_and_motion": "O 87%; stretches Se–O antisymmetrically"}, {"frequency_cm-1": 772, "symmetry": "Bu", "allowed_in": "infrared", "gruneisen_parameter": 0.38, "slope_cm-1_per_GPa": 8.2, "kinetic_energy_and_motion": "O 87%; stretches Se–O antisymmetrically"}, {"frequency_cm-1": 853, "symmetry": "Bg", "allowed_in": "Raman", "gruneisen_parameter": 0.21, "slope_cm-1_per_GPa": 4.9, "kinetic_energy_and_motion": "O 92%; stretches Se–O symmetrically"}, {"frequency_cm-1": 865, "symmetry": "Bu", "allowed_in": "infrared", "gruneisen_parameter": 0.22, "slope_cm-1_per_GPa": 5.4, "kinetic_energy_and_motion": "O 92%; stretches Se–O symmetrically"}, {"frequency_cm-1": 866, "symmetry": "Au", "allowed_in": "infrared", "gruneisen_parameter": 0.24, "slope_cm-1_per_GPa": 5.8, "kinetic_energy_and_motion": "O 92%; stretches Se–O symmetrically"}, {"frequency_cm-1": 871, "symmetry": "Bg", "allowed_in": "Raman", "gruneisen_parameter": 0.32, "slope_cm-1_per_GPa": 7.8, "kinetic_energy_and_motion": "O 88%; stretches Se–O antisymmetrically"}, {"frequency_cm-1": 888, "symmetry": "Ag", "allowed_in": "Raman", "gruneisen_parameter": 0.25, "slope_cm-1_per_GPa": 6.2, "kinetic_energy_and_motion": "O 94%; stretches Se–O symmetrically"}], "bulk_modulus_GPa": 36, "percent_change_of_axes_for_1_percent_of_volume": {"a": 0.34, "b": 0.22, "c": 0.71}}, "ground_state": {"method": "r²SCAN", "program": "dft", "energy_above_hull_meV_per_atom": 0, "magnetic_order": "none"}, "notes_on_the_results": {"notes": ["The lines at 29 and 34 cm⁻¹ move too unevenly on the two sides to have a single slope. Squeezing and stretching give Grüneisen parameters of 5.53 and −0.24 at 29 cm⁻¹; −4.19 and −10.31 at 34 cm⁻¹. Any other figure for such a line is the mean of the two sides', and counts as no value.", "A separate calculation of its harmonic spectrum, by frozen waves, found no imaginary mode at its own wavevectors."]}, "run_times": {"this_property": ["r²SCAN relaxation in a fixed cell, 9 runs (18 atoms, 144 k-points): from 13 s (3 steps) to 35 s (6 steps) on 16 vCPUs (AMD EPYC), summing to 3.4 min.", "r²SCAN DFPT Γ-point phonons with their ground state, 3 runs (18 atoms, 40 k-points): 33 to 37 s each on 16 vCPUs (AMD EPYC), summing to 1.7 min.", "Together these used 83 vCPU-minutes."]}}